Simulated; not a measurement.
{"formula": "NaYbSe2", "space_group": "P6_3/mmc", "property": "electric field gradients and quadrupole couplings", "method": {"name": "r²SCAN+rVV10", "program": "dft", "known_error": "In our tests on 74 crystals, none a known magnet or with a U, 83 quadrupole couplings lay typically 10% from the measured ones, but small ones can be far off, and in four salts with nearly degenerate d orbitals Fe's Mössbauer splittings were mostly 1.6 to 3 times too large."}, "notes": ["The gradients are for atoms at rest. Vzz is the tensor's principal value of largest size. A coupling is the size of eQVzz/h, for the isotope's tabulated quadrupole moment Q (Stone, IAEA, INDC(NDS)-0833, 2021).", "Spin–orbit coupling is left out, which can move the gradients at and beside Yb. In our tests it moved some heavy elements' by next to nothing, and Bi's in Bi₂Se₃ by over half.", "The gradients are those of the magnetic state, whose order, uneven filling of the orbitals or slight distortion can give a site a gradient or an asymmetry that the structure's symmetry forbids. Where it makes a site's atoms differ, the largest is given. An NQR line leaves out the hyperfine field of that order, which would split it.", "The remaining notes are on the crystal's structure and ground state.", "r²SCAN binds trivalent Yb too weakly, by about 0.6 eV for each Yb atom beyond its usual error, and divalent YbCl₂ by 0.4, in our tests against measurement. It also puts Yb's filled 4f levels too high, which narrows the gap of a compound of divalent Yb or closes it.", "r²SCAN+rVV10 can give a metal moments that are too large, or that the real one lacks, and can choose the wrong order."], "caution": "Some of these results are doubtful; see the notes after them.", "structure": {"cell": {"a": 4.09, "c": 13.778}, "sites": [["Na", "2c", "1/3", "2/3", 0.25], ["Yb", "2a", 0, 0, 0], ["Se", "4f", "1/3", "2/3", 0.6128]], "relaxed_in": "r²SCAN+rVV10", "starting_structure": "a guess, made by putting other elements into another crystal's structure, and relaxing or resizing it with learned potentials"}, "values": {"sites": {"Na": {"Vzz_1e21_V_per_m2": -0.29, "asymmetry": 0.01, "Vzz_axis": "along c", "isotope": "23Na", "quadrupole_coupling_size_MHz": 0.737, "highest_NQR_line_MHz": 0.368}, "Yb": {"Vzz_1e21_V_per_m2": null}, "Se": {"Vzz_1e21_V_per_m2": 4.0, "asymmetry": 0.05}}}, "ground_state": {"method": "r²SCAN+rVV10", "program": "dft", "energy_above_hull_meV_per_atom": 32, "magnetic_order": "antiferromagnetic"}, "notes_on_the_results": {"notes": ["In 10²¹ V/m², Vzz comes out as +0.58 (asymmetry 0.30) at Yb. That isn't given as a value, since the f shell may be partly filled, and this calculation can't be relied on for which of its orbitals are filled.", "At Se, a coarser mesh of k-points may change the gradient by up to a quarter, or by 0.04 × 10²¹ V/m² where it is small.", "The remaining notes are on the crystal's structure and ground state.", "Another structure of this formula, a measured one (COD 8100306) in space group R-3m, lies 21 meV per atom below the crystal.", "With an open 4f shell on Yb, the crystal may really have a gap: in our tests r²SCAN left none in NaYbS₂, to which HSE06 gave 2.2 eV."]}, "run_times": {"this_property": ["r²SCAN+rVV10 single point with electric field gradients, 2 runs (16 atoms, spin-polarised): 1.9 min (216 k-points) and 4.8 min (504 k-points) on 16 vCPUs (Intel Xeon)."]}}